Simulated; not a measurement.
{"formula": "CuInV4S8", "space_group": "I-4m2", "property": "magnetic ordering temperature, exchange couplings and magnons", "method": {"name": "r²SCAN linear response, with a classical Monte Carlo", "program": "The DFT code and UppASD 6.0.2", "known_error": "On insulators it came within a fifth of the measured ordering temperature for 10 of 16 in our first test, but within a quarter for only 3 of 11 in a second, where it gave 0.5 to 5 times the measured one."}, "notes": ["These values belong to the calculated collinear order, which may well not be the real one, and another order would have others.", "The spins are turned slightly, with all the electrons free to relax, and the energy is mapped on E = −Σ J e·e over pairs of unit vectors, so a positive J favours parallel spins.", "The response is on a k-mesh of 64 points, with 292 empty bands and a smearing of 0.05 eV.", "The model leaves out anisotropy, which can hold a collinear order against a small gain.", "The Curie–Weiss temperature is much rougher than an ordering temperature, and can have the wrong sign where couplings compete.", "A coupling's neighbours are the number of such pairs that an atom of its first site has, on average.", "With the same couplings, quantum spins S would have mean-field and Curie–Weiss temperatures (S + 1)/S times as large as these classical ones.", "The remaining notes are on the crystal's structure and ground state.", "r²SCAN can choose the wrong magnetic order, or give one to a crystal that really has none."], "caution": "Some of these results are doubtful; see the notes after them.", "values": {"neel_temperature_K": null, "mean_field_temperature_K": null, "curie_weiss_temperature_K": 557, "model_keeps_the_order": false, "magnon_bandwidth_meV": null, "mean_spins_with_what_they_induce_μB": {"V": 1.94}, "chief_couplings": [{"pair": "V–V", "distance_Å": 3.2, "neighbours": 2, "spins": "parallel", "J_meV": 70.8}, {"pair": "V–V", "distance_Å": 3.43, "neighbours": 1, "spins": "parallel", "J_meV": -22.9}, {"pair": "V–V", "distance_Å": 3.78, "neighbours": 1, "spins": "parallel", "J_meV": 13.1}, {"pair": "V–V", "distance_Å": 3.91, "neighbours": 2, "spins": "opposed", "J_meV": 2.4}, {"pair": "V–V", "distance_Å": 6.13, "neighbours": 4, "spins": "opposed", "J_meV": 0.8}, {"pair": "V–V", "distance_Å": 6.13, "neighbours": 4, "spins": "parallel", "J_meV": 0.2}, {"pair": "V–V", "distance_Å": 7.1, "neighbours": 4, "spins": "opposed", "J_meV": 1.5}, {"pair": "V–V", "distance_Å": 7.1, "neighbours": 4, "spins": "opposed", "J_meV": -0.3}]}, "structure": {"cell": {"a": 7.218, "c": 9.885}, "sites": [["Cu", "2a", 0, 0, 0], ["In", "2c", 0, 0.5, 0.25], ["V", "8i", 0.2622, 0, 0.3557], ["S", "8i", 0.2189, 0, 0.6123], ["S", "8i", 0.2668, 0, 0.1215]], "relaxed_in": "r²SCAN", "starting_structure": "a calculated one, made by putting other elements into a structure from the Materials Project or the Crystallography Open Database and relaxing it with the learned potential PET-OMat"}, "ground_state": {"method": "r²SCAN", "program": "dft", "energy_above_hull_meV_per_atom": 0, "magnetic_order": "antiferromagnetic", "kind_of_order_is_decided_in_this_method": false}, "notes_on_the_results": {"notes": ["In this calculation it is an insulator.", "All of one atom's couplings add up to: V +124 meV. In such a sum each counts as positive where it favours this order. The model fades them out between 7 and 14 Å, and each sum is of the faded ones, though the chief couplings are given whole. In the model, parallel spins lie 10 meV per spin below this order, with the structure held.", "Cooled in UppASD, the model ends in another collinear order, 10 meV per spin below this order. That gain is 14.2% of the cooled state's energy. In that state the V–V pairs at 3.91 Å that are opposed in this order have a mean cosine of +1.00, and the V–V pairs at 7.10 Å that are opposed in this order have a mean cosine of +1.00.", "In a classical Monte Carlo (UppASD) the cooled state orders at 221 K, against 557 K in mean field. Since that state isn't the collinear order that was calculated, neither of its temperatures is given as a value.", "The remaining notes are on the crystal's structure and ground state.", "The crystal's relaxation began in space group F-43m with 14 atoms in the primitive cell, and didn't keep that symmetry.", "The magnetic order is undecided, since the states that were compared may fill their orbitals differently.", "Against the structure on which the magnetic orders were first compared, the lowest one's relaxation strains the crystal by up to 1.9% and shifts atoms by up to 0.11 Å.", "Without a U, the gap in r²SCAN of a compound with moments on an open d shell can be several times too narrow."]}, "run_times": {"this_property": ["r²SCAN single point (28 atoms, 36 k-points, spin-polarised, light settings): 39 s on 4 vCPUs (AMD EPYC).", "r²SCAN single point with exchange couplings (28 atoms, 64 k-points, spin-polarised): 18 min on 16 vCPUs (AMD EPYC).", "UppASD, classical Heisenberg Monte Carlo temperature scan with the model's ground state (8 spins and 712 couplings per cell, supercells of some thousands of spins): 31 s on 16 vCPUs (AMD EPYC).", "Together these used 4.9 vCPU-hours."]}}